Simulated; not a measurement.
{"formula": "Hg3TeS2", "space_group": "Cc", "property": "Bader charges", "method": {"name": "r²SCAN+rVV10, with Bader's analysis of the density", "program": "our DFT code", "known_error": "In our tests on over 100 crystals, our DFT code's and VASP's mean charges of an element differed by 0.01 e in the median, and by about 0.3 e at most, in perchlorates, where our DFT code's match a calculation with all the electrons."}, "notes": ["Sites are numbered by element in the order of the structure's list, and are given only where an element's atoms differ by 0.05 e or more.", "A Bader charge is not an oxidation state: in a salt it's usually smaller, and in an alloy it also counts how the atoms share the space.", "Our own script averages the atoms' charges, and gives any maximum of the density on a bond between two like atoms of a non-metal or metalloid to those atoms.", "Electrons between the atoms, as in an electride, count as an atom's unless the density has a maximum there.", "The values leave out spin–orbit coupling."], "caution": "The crystal's structure or ground state is in some doubt; see the notes after the results.", "values": {"mean_charges_e": {"Hg": 0.45, "Te": -0.16, "S": -0.59}, "charges_of_unlike_sites_e": {"Hg1": 0.48, "Hg2": 0.49, "Hg3": 0.38}, "mean_basin_volumes_Å3": {"Hg": 26.6, "Te": 37.5, "S": 26.4}}, "structure": {"cell": {"a": 7.461, "b": 12.969, "c": 7.458, "beta": 109.43}, "sites": [["Hg", "4a", 0, 0.08, 0], ["Hg", "4a", 0.0249, 0.2371, 0.5064], ["Hg", "4a", 0.0299, 0.3973, 0.0332], ["Te", "4a", 0.3964, 0.0844, 0.1368], ["S", "4a", 0.3901, 0.2593, 0.639], ["S", "4a", 0.3917, 0.4174, 0.1355]], "relaxed_in": "r²SCAN+rVV10", "starting_structure": "a calculated one from the Alexandria database"}, "ground_state": {"method": "r²SCAN+rVV10", "program": "our DFT code", "energy_above_hull_meV_per_atom": 43, "magnetic_order": "none"}, "notes_on_the_results": {"notes": ["The remaining notes are on the crystal's structure and ground state.", "The ground state's bands, in r²SCAN+rVV10, touch or overlap only slightly, and that functional can close a real gap."]}, "run_times": {"this_property": ["Our DFT code, r²SCAN+rVV10 single point with Bader charges (12 atoms, 288 k-points): 46 s on 16 vCPUs (AMD EPYC)."]}}